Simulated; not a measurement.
{"step": "Al(CH3CH(CH2)CH3)(iPr-amd)* → Al(iPr-amd)* + CH3CH(CH2)CH3*", "abbreviations": {"CH3CH(CH2)CH3": "isobutyl, C4H9", "iPr-amd": "N,N'-diisopropylacetamidinate, C8H17N2"}, "face": "η₂-CuAl(001)", "about": "Part of a network of reactions for the thermal atomic layer deposition of CuAl on itself. The slab was cut from the crystal at rev-vdW-DF2's lattice (a = 12.064, b = 4.085, c = 6.914 Å), and is 11.3 Å thick, with its lowest 70% of atoms held and Al and Cu outermost. That cell is monoclinic, with β = 124.9°. In rev-vdW-DF2 it had the lowest surface energy of 43 endings of 6 low-index faces that aren't polar, each in its smallest cell, at chemical potentials midway between those of the film's equilibria with its two neighbouring solids. In rev-vdW-DF2's tests of this slab with Cl, CO and an adatom, a finer k-mesh than the energies' moved an energy of adsorption by up to 0.02 eV (1.6%), a wider cell (where the site was the same) by 0.01 eV (1.1%), and more held layers by 0.05 eV (3.6%), where the percentages are of those energies' mean size. The film is taken to be this form of the crystal, though it may grow in another, or be amorphous.", "method": "Plane-wave PAW DFT in our DFT code. rev-vdW-DF2 made the structures and vibrations, from starts that learned potentials proposed, and r²SCAN+rVV10, optB88-vdW and RPBE are single points on those structures. optB88-vdW is close kin to rev-vdW-DF2, so their agreement shows little, and RPBE has no dispersion, so it binds large fragments too weakly. A star marks what is adsorbed. Each fragment is alone in its cell on a clean face, where a film that grows is crowded and rough. Energies are electronic, with no zero-point energy unless they say so. The slab is Al72Cu66, with its lowest 96 atoms held, in a cell of 1.48 nm² by 30 Å, with a dipole correction. Its k-mesh is 2×2 shifted for structures and 3×3 shifted for energies, which are extrapolated from a Gaussian smearing of 0.2 eV. Each energy had a search for lower electronic states. rev-vdW-DF2's also tested for a magnet, and the other methods have spin only where it found one. Wavenumbers are with the slab held still, so by the reduced mass the stretch of a bond to one of its atoms is too low, by up to about half where that atom is much the lighter. Reactants and products are each at their lowest found, and apart, from runs that aren't among those timed here. Atoms count as bonded within 1.22 times the sum of their covalent radii plus 0.1 Å, and hollows of different stacking aren't told apart.", "search": "The learned potential PET-MAD began 18 scans and 40 guesses with the bonds half made, and refined the lowest, which it also tried at 24 other places. Another learned potential climbed from 32 copies of the lowest tops. DFT tried 4 of the lowest paths, and a lower one may exist. Moves between sites and conformers are taken to be faster than the step. One calculator jumped between all these structures, which is the likely cause of any warning on its trajectory's energy.", "known_errors": ["Against 15 barriers of small molecules on Ru, Rh, Ir and NiAl, derived from measurements (three are those of functionals that match molecular beams, one of them RPBE), the mean absolute error was 0.41 eV (46% of the mean size) in rev-vdW-DF2, 0.50 (55%) in r²SCAN+rVV10, 0.35 (39%) in optB88-vdW and 0.16 (18%) in RPBE. On average rev-vdW-DF2 put the 7 from the gas 0.56 eV (77%) too low, the 5 splittings on the surface 0.29 eV (31%) too low and the 3 recombinations 0.28 eV (22%) too high. In rev-vdW-DF2, 29 differences between them of over 0.2 eV (0.87 on average) were 58% off, and 86% had the right sign. So rev-vdW-DF2 missed our pass mark (0.2 eV and 25%, with differences under 50% off and 85% right in sign). RPBE met it. Trends between faces are barely tested. No measured case had a halogen, a precursor or a large ligand, or was on Mo or a silicide.", "In all 26 whole reactions that were checked against tabulated enthalpies (of metal halides, carbonyls and RuO₄), all four methods put the way from the gaseous precursor to the film too far uphill, by a mean 1.6 to 1.9 eV a molecule (47% to 57% of the mean size). Their spread doesn't show this error, and how it's shared among the steps is unknown.", "A random 162 steps were searched again on PET-MAD alone, about three times as hard and from another seed. In rev-vdW-DF2 its top was over 0.1 eV lower (about 14% of a typical barrier) in 24, and that much higher in 11. Only 10 of the lower ones were converged saddles that lead to the products, and those were at most 0.5 eV lower.", "As a test of the program alone, VASP made r²SCAN+rVV10 single points on the same structures for 1099 steps of smaller fragments without spin. Its barriers differed from our DFT code's by a mean 0.004 eV (0.6% of their mean size), and by at most 0.03."], "outcome": "The top is a saddle that was converged on DFT's forces, with a negative curvature along its mode. DFT relaxations from its two sides gave the structures before and after it. Those could stop at 0.05 eV/Å, so either may be a shelf and no true minimum.", "top_above_the_reactants_eV": {"rev-vdW-DF2": 1.0, "r²SCAN+rVV10": 1.06, "optB88-vdW": 1.05, "RPBE": 0.15, "range": "0.91 eV, 112% of their mean size (0.06 eV without RPBE)"}, "reaction_energy_eV": {"rev-vdW-DF2": 0.58, "r²SCAN+rVV10": 0.75, "optB88-vdW": 0.65, "RPBE": 0.05, "range": "0.70 eV, 138% of their mean size (0.17 eV without RPBE)", "signs": "agree"}, "rates": {"about": "By transition-state theory, at kT/h over the highest in free energy of the top and the two sides, with no tunnelling, diffusion or count of equivalent paths. Where two fragments meet, a constant is per site, and is to be multiplied by both coverages. The adsorbate's atoms vibrate harmonically on a rigid slab, with imaginary modes and those under 50 cm⁻¹ raised to that, which understates the entropy of what is loosely bound.", "°C": [200, 300, 400], "forward": {"rev-vdW-DF2_zero_point_change_to_the_top_eV": -0.03, "rev-vdW-DF2_prefactor_over_the_top_at_300_°C_per_s": "3.3e+15", "log10_rate_constant_per_s": {"rev-vdW-DF2": [5.0, 7.0, 8.3], "r²SCAN+rVV10": [4.4, 6.4, 7.9], "optB88-vdW": [4.5, 6.5, 7.9], "RPBE": [13.0, 13.1, 13.1], "range": [8.6, 6.7, 5.2], "range_without_RPBE": [0.6, 0.6, 0.4]}}, "backward": {"rev-vdW-DF2_zero_point_change_to_the_top_eV": -0.01, "rev-vdW-DF2_prefactor_over_the_top_at_300_°C_per_s": "3.2e+13", "log10_rate_constant_per_s": {"rev-vdW-DF2": [9.1, 9.9, 10.5], "r²SCAN+rVV10": [10.2, 10.8, 11.2], "optB88-vdW": [9.3, 10.1, 10.6], "RPBE": [11.3, 11.3, 11.3], "range": [2.2, 1.4, 0.8], "range_without_RPBE": [1.1, 0.9, 0.7]}}}, "in_rev-vdW-DF2": {"apart": {"Al(CH3CH(CH2)CH3)(iPr-amd)*": "Al to 2 Al and 1 Cu; C to 1 Al; N to 1 Al (×2)", "Al(iPr-amd)*": "Al to 3 Al and 2 Cu; N to 1 Al", "CH3CH(CH2)CH3*": "C to 1 Al"}, "along_the_path": {"before": {"eV_against_the_top_on_the_structures_mesh": -0.04, "parting_Al1–C2_Å": 2.3, "bonded": "Al to 1 Al and 1 Cu; C to 1 Al"}, "top": {"eV_against_the_top_on_the_structures_mesh": 0.0, "parting_Al1–C2_Å": 3.03, "bonded": "Al to 1 Cu; C to 1 Al"}, "after": {"eV_against_the_top_on_the_structures_mesh": -0.21, "parting_Al1–C2_Å": 4.03, "bonded": "Al to 1 Al and 1 Cu; C to 1 Al"}}, "at_the_top": {"bonds_to_the_slab_Å": {"Al1–Cu(s)": [2.26], "C2–Al(s)": [2.04]}, "own_bonds_Å": {"C2–C5": 1.54, "C5–C7": 1.53, "C5–C11": 1.53, "Al1–C19": 2.35, "C15–C19": 1.5, "Al1–N20": 1.93, "C19–N20": 1.34, "N20–C21": 1.46, "C21–C23": 1.53, "C21–C27": 1.53, "Al1–N31": 1.94, "C19–N31": 1.34, "N31–C32": 1.46, "C32–C34": 1.53, "C32–C38": 1.53}, "bader_charge_e": 0.09, "bader_charges_e": {"Al1": 1.8, "C2": -0.63, "C5": 0.08, "C7": 0.02, "C11": 0.01, "C15": 0.02, "C19": 0.97, "N20": -1.37, "C21": 0.39, "C23": 0.02, "C27": 0.02, "N31": -1.36, "C32": 0.39, "C34": 0.02, "C38": 0.01}, "work_function_eV": {"clean": 4.1, "with_it": 2.83}, "d_band_centre_of_the_bonded_atoms_when_clean_eV": -3.42, "largest_move_of_a_slab_atom_Å": 0.38, "wavenumbers_cm-1": "26i 32 38 44 48 61 61 65 76 77 84 89 104 112 119 149 164 173 207 223 235 239 245 260 267 275 288 301 364 382 396 399 412 439 456 515 531 560 563 598 612 803 811 819 867 889 895 898 909 924 926 934 938 998 1008 1009 1030 1059 1108 1114 1126 1134 1149 1151 1156 1193 1236 1262 1274 1294 1296 1321 1324 1337 1344 1347 1349 1352 1363 1365 1366 1407 1419 1423 1425 1426 1426 1429 1430 1435 1439 1440 1443 1448 1449 1460 1486 2723 2818 2897 2899 2904 2915 2917 2918 2920 2923 2926 2961 2962 2975 2982 2984 2987 2988 2992 2992 3003 3008 3014 3017 3020 3065", "structure_Å": "Al1 0.00 0.00 2.19; C2 -1.41 -2.68 2.26; H3 -0.82 -2.12 3.02; H4 -2.40 -2.18 2.22; C5 -1.56 -4.11 2.80; H6 -1.82 -4.78 1.94; C7 -2.71 -4.23 3.80; H8 -2.52 -3.59 4.68; H9 -3.66 -3.92 3.35; H10 -2.82 -5.27 4.16; C11 -0.25 -4.62 3.38; H12 0.01 -4.04 4.28; H13 -0.32 -5.68 3.67; H14 0.58 -4.52 2.66; C15 0.32 0.85 5.92; H16 1.14 1.58 5.99; H17 0.60 -0.02 6.54; H18 -0.58 1.30 6.33; C19 0.14 0.43 4.49; N20 1.09 -0.18 3.77; C21 2.48 -0.37 4.18; H22 2.51 -0.46 5.29; C23 3.34 0.83 3.76; H24 2.97 1.77 4.20; H25 4.39 0.69 4.06; H26 3.32 0.93 2.66; C27 3.01 -1.67 3.58; H28 3.01 -1.62 2.48; H29 4.05 -1.85 3.90; H30 2.40 -2.53 3.88; N31 -0.97 0.60 3.76; C32 -2.21 1.23 4.21; H33 -2.33 1.04 5.29; C34 -3.39 0.57 3.49; H35 -3.31 0.71 2.40; H36 -4.34 1.03 3.81; H37 -3.43 -0.51 3.70; C38 -2.18 2.74 3.97; H39 -3.11 3.21 4.32; H40 -2.07 2.96 2.89; H41 -1.33 3.21 4.49; Cu(s) 0.11 -0.07 -0.07; Al(s) -0.68 -2.51 0.36"}}, "notes": ["Whatever has over nine atoms other than H is in a wider cell than the rest. Each energy is taken against its own cell's clean slab."], "run_times": ["a search for a fragment's poses with the learned potential PET-MAD (179 atoms): 3,158 s on 16 vCPUs (Intel Xeon).", "a search for a step's saddles with the learned potential PET-MAD (179 atoms): 3,231 s on 16 vCPUs (AMD EPYC).", "rev-vdW-DF2 search for a saddle and its ends in our DFT code, with the learned potential PET-MAD choosing the steps, 2 runs (179 atoms): 1,240 to 7,937 s each on 16 vCPUs (AMD EPYC, Intel Xeon).", "rev-vdW-DF2 relaxation of a slab in our DFT code (138 atoms): 83 s on 16 vCPUs (AMD EPYC).", "rev-vdW-DF2 single point on a slab in our DFT code, with a search for lower electronic states, 2 runs (138 atoms): 58 to 892 s each on 16 vCPUs (AMD EPYC, Intel Xeon).", "r²SCAN+rVV10 single point on a slab in our DFT code, with a search for lower electronic states, 2 runs (138 to 179 atoms): 311 to 607 s each on 16 vCPUs (AMD EPYC, Intel Xeon).", "optB88-vdW single point on a slab in our DFT code, with a search for lower electronic states, 2 runs (138 to 179 atoms): 238 to 326 s each on 16 vCPUs (Intel Xeon).", "RPBE single point on a slab in our DFT code, with a search for lower electronic states, 2 runs (138 to 179 atoms): 75 to 166 s each on 16 vCPUs (AMD EPYC, Intel Xeon).", "searches for saddles and their ends with a learned potential, and not DFT (179 atoms): 39 s on one shared H100.", "a run of our DFT code that needed more memory (179 atoms): 1,311 s on 16 vCPUs (Intel Xeon).", "rev-vdW-DF2 single point on a slab in our DFT code, with a search for lower electronic states (179 atoms): 456 s on 32 vCPUs (Intel Xeon).", "rev-vdW-DF2 force constants of an adsorbate by finite differences in our DFT code, 7 runs (179 atoms): 1,153 to 2,327 s each on 16 vCPUs (AMD EPYC, Intel Xeon)."]}